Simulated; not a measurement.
{"material": "amorphous SiO₂/largely crystalline HfO₂ with an oxide layer of 75% Ti and 25% Mo", "family": "dipole layers between amorphous silica and largely crystalline hafnia", "design": {"dopant": "Ti", "codopant": "Mo", "share": 25}, "added_cations_1e14_per_cm2": {"Mo": 1.81, "Ti": 5.44}, "method": "Learned potentials made this structure. NEP89 quenched the two films, and PET-MAD relaxed them, and then, with every mass set to 25 u, melted the middle of the stack at 5000 K, held it at 3200 K for 4.5 ps, cooled it to 1400 K in 9 ps and then to 100 K, and relaxed it. r²SCAN at 500 eV (PAW, Γ point, dipole correction) then relaxed it for up to 12 steps, towards 0.12 eV/Å. Atoms tagged 0 stayed where the potentials put them, and those tagged 2 moved as one body. The undoped stacks' and crystalline oxides' values were calculated beforehand in the DFT code, with the same PAW files. A threshold shift is the vacuum step of a blank, which is the same stack with a layer of HfO₂, less this stack's.", "check_against_measurements": "This method missed its check: for six elements, differences between mean shifts were 0.32 V off, where 0.25 was allowed and predicting no change gives 0.44. That supports a large change's direction, and not its size. The other quantities are unchecked. No measured shift was compared for Mo. Measured with Ti alone, in other stacks: about +0.25 V for 1 nm of its oxide (Maeng et al., Applied Physics Letters 96, 082905, 2010).", "limits": "There is no silicon channel, gate metal or fixed charge, and the layer was put at the interface by hand. The potentials have no explicit long-range electrostatics. PET-MAD's energies favour large dipoles more than r²SCAN's do, so it probably exaggerates differences between layers. The slab's free faces can set its gap. The melt's height is fixed by an assumed volume for each oxide, which the added thickness mostly repeats.", "note": "This is one small glass. Its step scatters from glass to glass by 0.6 to 1.2 V, depending on the layer, so only the mean of many is a prediction. A state's shares are as the DFT code divides it among the atoms, and another division would give other shares.", "zero_of_the_shifts": "The blank only adds HfO₂ to HfO₂, which should shift nothing, yet its vacuum step lies 0.26 ± 0.05 V from that of the stack with no layer, for an unknown cause. So the zero of these shifts is unsure by about that much, and those from the blank were mostly more negative than the measured ones. This layer's mean shift is negative from the blank and positive from the stack with no layer, so the calculation doesn't show which way it moves a threshold.", "threshold_shift_of_all_cells_V": {"mean": -0.128, "standard_error": 0.061, "cells": 125, "mean_from_the_stack_with_no_layer": 0.131}, "r2SCAN": {"vacuum_step_hafnia_less_silica_eV": -1.078, "slab_gap_eV": 3.051, "highest_filled_state_shares": {"O": 0.96, "Si": 0.0, "Hf": 0.04, "Ti": 0.0, "Mo": 0.0}, "lowest_empty_state_shares": {"O": 0.35, "Si": 0.0, "Hf": 0.03, "Ti": 0.18, "Mo": 0.44}, "threshold_shift_V": -0.093, "largest_force_left_eV_per_angstrom": 0.975, "dopants": {"Mo": {"effective_coordination_number": 3.88, "oxygen_bond_angstrom": 1.782, "share_of_its_oxygens_on_Si": 0.0, "share_of_its_oxygens_on_Hf": 0.56}, "Ti": {"effective_coordination_number": 4.57, "oxygen_bond_angstrom": 1.891, "share_of_its_oxygens_on_Si": 0.0, "share_of_its_oxygens_on_Hf": 0.77}}, "Si_O_Si_bridges": 48, "oxygens_on_one_Si": 0, "O_O_bonds": 0}, "structure_from_the_learned_potentials": {"cell_angstrom": [10.5, 10.5, 29.0], "elements": "O O O O O Si Si O O O O O O O Si O O Si O O O Si Si Si Si O O Si O O O Si O Si O O O O O O O Si O O O Si O Si O O Si Si O O Si O Si O O Si Si O O O Si O Si O O Si O Si Hf Hf Hf Hf Hf O O O O Hf O O Hf O Hf Hf Hf O O O O Hf O Hf O O O O O O O O O O O O O O O Hf Hf O Hf O Hf O O O Hf O Hf O O O O Hf O Hf O Hf Hf Hf O O O O O O O O O Hf O O Ti Mo O O O O O Ti O Mo O O O Ti Ti O Ti O O O Ti O O O", "tags": "11101111001111100001111010001011000001101101100001000001001011000110000121212121212221212211122211122221221121121221221211112211111121221221221111111111111111111111111111", "positions_angstrom": [[8.101, 8.41, 14.251], [2.315, 7.482, 10.101], [2.177, 4.55, 9.842], [6.349, 4.383, 5.571], [7.057, 8.914, 9.196], [3.094, 7.233, 11.5], [1.854, 4.503, 11.423], [4.671, 7.062, 11.186], [3.03, 7.819, 5.924], [0.044, 4.913, 8.302], [10.34, 0.28, 9.766], [8.046, 3.502, 11.906], [8.603, 9.827, 11.468], [6.104, 5.009, 11.272], [2.413, 10.041, 11.806], [4.617, 9.996, 6.092], [5.6, 1.878, 5.578], [1.66, 4.864, 8.358], [2.139, 3.711, 7.326], [2.369, 5.894, 12.112], [7.403, 7.382, 11.247], [6.55, 3.468, 11.276], [2.453, 8.809, 9.189], [7.954, 4.515, 5.836], [6.106, 6.496, 10.697], [3.749, 8.804, 8.272], [10.024, 2.492, 7.257], [2.183, 3.877, 5.705], [6.535, 2.862, 9.761], [4.959, 3.397, 7.651], [0.813, 10.126, 12.148], [9.516, 3.168, 11.299], [3.728, 3.622, 5.275], [8.817, 10.15, 5.972], [9.662, 0.844, 5.24], [1.021, 2.878, 5.11], [1.15, 9.013, 8.27], [5.415, 2.626, 12.103], [6.28, 6.464, 9.082], [2.187, 6.271, 7.763], [0.271, 4.167, 11.683], [3.922, 2.188, 11.593], [5.723, 0.973, 8.05], [9.506, 8.329, 9.637], [2.592, 10.053, 10.197], [6.803, 7.678, 8.122], [1.872, 5.429, 5.296], [10.202, 9.527, 8.754], [5.679, 7.827, 6.953], [3.335, 0.811, 12.229], [5.149, 3.364, 6.023], [10.038, 2.383, 5.629], [9.385, 9.998, 7.473], [8.171, 4.303, 7.451], [5.798, 0.552, 6.468], [4.066, 2.147, 9.944], [9.48, 3.697, 8.199], [8.848, 3.365, 5.089], [9.832, 1.703, 11.875], [4.233, 8.568, 6.758], [8.11, 8.635, 10.448], [9.311, 3.154, 9.696], [7.244, 10.468, 6.088], [8.555, 5.945, 5.319], [9.135, 7.288, 6.038], [2.8, 3.332, 12.086], [5.291, 2.332, 8.852], [8.223, 7.359, 7.397], [0.26, 7.228, 6.216], [1.817, 6.752, 6.251], [8.934, 8.699, 5.237], [10.008, 0.201, 11.358], [0.938, 1.34, 23.474], [4.832, 4.72, 19.821], [3.532, 3.09, 22.39], [10.196, 8.379, 19.765], [8.78, 6.59, 22.366], [3.619, 3.042, 20.266], [2.416, 4.838, 22.094], [9.435, 5.969, 15.598], [7.661, 4.841, 22.082], [5.752, 8.61, 17.468], [4.903, 3.094, 23.863], [7.345, 10.084, 23.9], [6.197, 1.338, 23.486], [1.246, 9.279, 19.001], [3.533, 6.592, 22.387], [4.716, 2.709, 16.382], [8.778, 10.09, 22.365], [2.089, 3.087, 23.911], [6.248, 1.531, 15.98], [6.704, 5.269, 19.294], [7.17, 6.788, 16.832], [6.198, 4.84, 23.483], [10.147, 3.089, 23.841], [0.942, 4.837, 23.476], [1.09, 6.82, 19.995], [9.969, 3.175, 16.243], [3.82, 4.358, 18.076], [4.942, 1.346, 21.904], [4.943, 8.34, 21.903], [7.346, 6.59, 23.897], [2.088, 6.59, 23.903], [3.697, 10.014, 20.247], [7.662, 8.339, 22.079], [10.19, 1.343, 21.885], [5.936, 6.477, 14.235], [8.871, 3.248, 20.229], [10.19, 8.344, 21.886], [9.53, 0.549, 15.921], [3.739, 9.035, 17.745], [6.199, 8.337, 23.481], [7.631, 3.592, 18.506], [7.346, 3.091, 23.899], [0.941, 8.341, 23.474], [3.812, 6.475, 20.157], [3.531, 10.093, 22.386], [4.902, 10.093, 23.858], [6.55, 7.903, 19.166], [2.087, 10.09, 23.907], [9.03, 7.85, 16.027], [8.98, 6.574, 20.267], [4.95, 1.051, 19.622], [8.482, 1.741, 18.299], [10.148, 6.591, 23.841], [4.902, 6.591, 23.863], [0.897, 3.171, 20.062], [2.856, 8.213, 19.447], [1.92, 0.091, 16.127], [0.066, 5.07, 19.813], [4.188, 4.68, 15.555], [2.285, 2.895, 18.584], [8.779, 3.091, 22.366], [9.999, 1.57, 19.721], [2.414, 1.342, 22.091], [10.19, 4.838, 21.888], [4.67, 6.671, 17.005], [2.417, 8.344, 22.093], [4.94, 4.844, 21.903], [9.268, 10.179, 20.187], [10.146, 10.096, 23.84], [7.661, 1.339, 22.088], [9.316, 7.75, 18.075], [7.71, 0.637, 16.846], [3.941, 2.353, 14.575], [3.931, 1.648, 18.035], [10.45, 4.822, 16.519], [6.32, 8.273, 14.009], [6.124, 0.014, 18.383], [5.53, 9.035, 15.393], [1.084, 2.164, 14.399], [1.632, 5.098, 15.52], [0.443, 8.4, 15.946], [2.429, 3.285, 14.695], [2.378, 2.816, 16.486], [2.158, 8.848, 16.385], [2.907, 8.592, 12.379], [2.207, 7.152, 17.561], [3.014, 8.249, 15.076], [2.883, 5.574, 16.883], [7.767, 6.729, 18.736], [1.31, 4.741, 18.054], [0.509, 1.534, 16.084], [9.209, 4.976, 18.199], [0.762, 1.531, 18.13], [6.046, 2.833, 19.469], [5.766, 5.666, 15.973], [7.639, 9.212, 16.783], [6.416, 4.055, 16.797], [5.811, 9.116, 12.639]]}, "structure_after_r2SCAN": {"cell_angstrom": [10.5, 10.5, 29.0], "elements": "O O O O O Si Si O O O O O O O Si O O Si O O O Si Si Si Si O O Si O O O Si O Si O O O O O O O Si O O O Si O Si O O Si Si O O Si O Si O O Si Si O O O Si O Si O O Si O Si Hf Hf Hf Hf Hf O O O O Hf O O Hf O Hf Hf Hf O O O O Hf O Hf O O O O O O O O O O O O O O O Hf Hf O Hf O Hf O O O Hf O Hf O O O O Hf O Hf O Hf Hf Hf O O O O O O O O O Hf O O Ti Mo O O O O O Ti O Mo O O O Ti Ti O Ti O O O Ti O O O", "tags": "11101111001111100001111010001011000001101101100001000001001011000110000121212121212221212211122211122221221121121221221211112211111121221221221111111111111111111111111111", "positions_angstrom": [[8.134, 10.369, 14.229], [2.315, 7.491, 10.146], [2.177, 4.681, 9.864], [6.349, 4.383, 5.571], [7.067, 8.945, 9.156], [3.089, 7.251, 11.545], [1.823, 4.512, 11.438], [4.661, 7.067, 11.25], [3.03, 7.819, 5.924], [0.044, 4.913, 8.302], [10.362, 0.284, 9.759], [8.031, 3.47, 11.909], [8.616, 9.86, 11.431], [6.167, 5.059, 11.308], [2.415, 10.059, 11.841], [4.617, 9.996, 6.092], [5.6, 1.878, 5.578], [1.66, 4.864, 8.358], [2.139, 3.711, 7.326], [2.331, 5.919, 12.239], [7.372, 7.477, 11.25], [6.527, 3.495, 11.289], [2.454, 8.809, 9.203], [7.954, 4.515, 5.836], [6.109, 6.544, 10.738], [3.749, 8.804, 8.272], [10.024, 2.492, 7.257], [2.183, 3.877, 5.705], [6.505, 2.907, 9.768], [4.959, 3.397, 7.651], [0.81, 10.128, 12.159], [9.503, 3.179, 11.286], [3.728, 3.622, 5.275], [8.817, 10.15, 5.972], [9.662, 0.844, 5.24], [1.021, 2.878, 5.11], [1.15, 9.013, 8.27], [5.36, 2.683, 12.098], [6.257, 6.505, 9.117], [2.187, 6.271, 7.763], [0.228, 4.22, 11.624], [3.892, 2.201, 11.548], [5.723, 0.973, 8.05], [9.506, 8.329, 9.632], [2.598, 10.035, 10.23], [6.803, 7.678, 8.122], [1.872, 5.429, 5.296], [10.202, 9.527, 8.754], [5.679, 7.827, 6.953], [3.307, 0.849, 12.249], [5.149, 3.364, 6.023], [10.038, 2.383, 5.629], [9.385, 9.998, 7.473], [8.171, 4.303, 7.451], [5.798, 0.552, 6.468], [4.066, 2.092, 9.909], [9.48, 3.697, 8.199], [8.848, 3.365, 5.089], [9.877, 1.729, 11.872], [4.233, 8.568, 6.758], [8.107, 8.674, 10.417], [9.286, 3.137, 9.684], [7.244, 10.468, 6.088], [8.555, 5.945, 5.319], [9.135, 7.288, 6.038], [2.76, 3.307, 11.929], [5.292, 2.331, 8.849], [8.223, 7.359, 7.397], [0.26, 7.228, 6.216], [1.817, 6.752, 6.251], [8.934, 8.699, 5.237], [10.026, 0.223, 11.348], [0.882, 3.498, 23.542], [4.765, 6.881, 19.901], [3.477, 5.248, 22.457], [10.154, 10.548, 19.839], [8.725, 8.748, 22.434], [3.55, 5.204, 20.326], [2.36, 6.997, 22.162], [9.425, 8.16, 15.719], [7.605, 6.999, 22.149], [5.688, 10.725, 17.357], [4.848, 5.252, 23.931], [7.29, 12.242, 23.967], [6.142, 3.496, 23.553], [1.221, 11.455, 19.114], [3.478, 8.75, 22.454], [4.619, 4.818, 16.369], [8.723, 12.248, 22.433], [2.034, 5.246, 23.978], [6.122, 3.616, 15.931], [6.623, 7.455, 19.352], [7.154, 8.932, 16.914], [6.142, 6.998, 23.551], [10.092, 5.248, 23.909], [0.886, 6.995, 23.544], [1.031, 8.977, 20.036], [9.952, 5.357, 16.301], [3.775, 6.532, 18.158], [4.887, 3.504, 21.972], [4.887, 10.498, 21.97], [7.291, 8.748, 23.965], [2.033, 8.748, 23.971], [3.683, 12.169, 20.283], [7.606, 10.497, 22.146], [10.134, 3.501, 21.952], [6.22, 8.166, 14.353], [8.823, 5.392, 20.312], [10.135, 10.502, 21.954], [9.475, 2.711, 16.017], [3.7, 11.224, 17.715], [6.144, 10.495, 23.549], [7.592, 5.75, 18.66], [7.29, 5.249, 23.967], [0.886, 10.499, 23.542], [3.748, 8.637, 20.224], [3.475, 12.251, 22.454], [4.846, 12.251, 23.926], [6.414, 10.109, 19.126], [2.031, 12.249, 23.975], [8.997, 10.041, 16.097], [8.912, 8.751, 20.327], [4.929, 3.2, 19.657], [8.423, 3.918, 18.339], [10.093, 8.749, 23.908], [4.846, 8.75, 23.93], [0.838, 5.321, 20.112], [2.834, 10.38, 19.48], [1.868, 2.277, 16.157], [0.027, 7.228, 19.889], [4.172, 6.835, 15.666], [2.24, 5.055, 18.64], [8.723, 5.249, 22.434], [9.943, 3.719, 19.764], [2.359, 3.5, 22.159], [10.134, 6.996, 21.956], [4.651, 8.814, 17.066], [2.361, 10.502, 22.161], [4.885, 7.003, 21.971], [9.216, 12.343, 20.25], [10.09, 12.254, 23.908], [7.606, 3.497, 22.156], [9.182, 10.02, 18.162], [7.588, 2.817, 16.881], [3.851, 4.607, 14.529], [3.898, 3.82, 18.089], [10.421, 6.998, 16.624], [6.408, 9.938, 13.934], [6.097, 2.196, 18.36], [5.47, 10.803, 15.168], [1.025, 4.339, 14.436], [1.614, 7.275, 15.599], [0.4, 10.592, 16.094], [2.326, 5.507, 14.722], [2.352, 4.989, 16.527], [2.139, 11.039, 16.403], [2.92, 8.608, 12.435], [2.178, 9.34, 17.599], [2.876, 10.456, 15.012], [2.873, 7.752, 16.965], [7.677, 8.937, 18.821], [1.283, 6.916, 18.132], [0.45, 3.695, 16.146], [9.168, 7.139, 18.293], [0.713, 3.69, 18.18], [6.008, 4.992, 19.609], [5.795, 7.693, 16.129], [7.499, 11.398, 16.632], [6.37, 6.089, 16.919], [5.899, 10.26, 12.332]]}, "run_times": ["melt and quench of 2 cells with the learned potential PET-MAD, 64 runs (170 atoms): 2,052 to 5,872 s each on 4 vCPUs (AMD EPYC, Intel Xeon).", "r²SCAN relaxation, 127 runs (170 atoms): 117 to 719 s each on 16 vCPUs (AMD EPYC, Intel Xeon).", "HSE06 single point, 4 runs (170 atoms): 478 to 1,026 s each on 16 vCPUs (AMD EPYC, Intel Xeon)."]}